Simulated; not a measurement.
{"formula": "GaAlSb2", "space_group": "P-4m2", "property": "point defect", "of": {"defect": "Ga on Al's site"}, "method": {"name": "r²SCAN+rVV10 supercell at one k-point, searched from several starting structures in PBEsol, corrected for its size, and set against HSE06's band edges, with the energies of the states that are stable or nearly so from a larger supercell of 96 atoms", "program": "VASP 6.6.1, with our DFT code for the band edges and the permittivity, and pydefect 0.10.1 for the correction", "known_error": "This sort of defect wasn't checked systematically, but donors' levels deeper than 0.1 eV were 0.4 eV from measured ones on average, and anion vacancies' 0.6 eV; formation energies were 0.5 eV off for Schottky and Frenkel pairs, nearly all in halides, and a like calculation of neutral oxygen vacancies was 0.8 eV off; those tests had no larger supercell."}, "notes": ["Charges from +2 to −2 were calculated, in a supercell of 48 atoms whose images lie 11.5 Å apart. There, at one mean-value k-point, away from Γ, VASP relaxed 13 defect structures with PBEsol, and then, with r²SCAN+rVV10, the best at each charge that the defect held. A relaxation stops, often at its first step in the second functional, once it is predicted to gain under 4 meV more in the first or 8 meV in the second, and that gain is counted. One that runs out of steps may have up to 50 meV left. The size correction (after Kumagai and Oba) uses a static permittivity of 13.6.", "An electron that might trap itself beside it wasn't sought. Only the nearest neighbours are listed, so longer bonds may be left out.", "The remaining notes are on the crystal's structure and ground state.", "Without spin–orbit coupling, a narrow gap in r²SCAN+rVV10 of a compound of Sb, Te, Hg or Tl can be too wide as well as too narrow.", "With spin–orbit coupling a gap in r²SCAN+rVV10 is usually too narrow, so it needn't be nearer the real one than the gap without."], "caution": "Some of these results are doubtful; see the notes after them.", "values": {"host_band_gap_eV": 1.1, "stable_charges": [0], "transition_levels": [], "formation_energy_with_fermi_level_at_valence_band_top_eV": {"0": -0.03}, "formation_energy_with_fermi_level_in_mid_gap_eV": -0.03, "growth_for_these_energies": {"favours_the_defect": "most", "chemical_potentials_from_elements_at_0_K_eV": {"Ga": 0.0, "Al": -0.06}, "in_equilibrium_with": ["solid GaSb from the Materials Project"]}}, "structure": {"cell": {"a": 4.338, "c": 6.129}, "sites": [["Ga", "1a", 0, 0, 0], ["Al", "1c", 0.5, 0.5, 0.5], ["Sb", "2g", 0, 0.5, 0.2487]], "relaxed_in": "r²SCAN+rVV10", "starting_structure": "an ordered model of a disordered alloy, made by putting other elements into a structure from the Materials Project or the Crystallography Open Database and relaxing it with the learned potential PET-OMat"}, "ground_state": {"method": "r²SCAN+rVV10", "program": "our DFT code", "energy_above_hull_meV_per_atom": 4, "magnetic_order": "none"}, "notes_on_the_results": {"notes": ["Aligned by the mean electrostatic potential, HSE06's valence-band top lies 0.17 eV below r²SCAN+rVV10's, and its conduction-band bottom 0.20 eV above r²SCAN+rVV10's, whose gap is 0.73 eV with the supercell's settings. These values leave out spin–orbit coupling, which narrows the ground state's gap by 0.21 eV. Unless it is said below, a deep level stays put while those edges move, so its depth changes by that edge's shift.", "With r²SCAN+rVV10, VASP also relaxed the states that are stable or nearly so in a larger supercell, of 96 atoms whose images lie 15.0 Å apart, and corrected them likewise. That changed their energies by 0.00 eV at 0. The results include those changes, while the structures and any other state's energy are the first cell's. Counting from the valence-band top, the first cell alone gave no level in the gap.", "The defect is neutral at every Fermi level, with no level in the gap.", "At a charge of 0, it has 4 Sb at 2.65 Å, where Al had 4 Sb at 2.66 Å.", "These energies put the crystal 4 meV per atom above its competing phases of other formulas, which is within the functional's error, so it is taken as level with them, which narrows the chemical potentials' range or fixes them.", "When neutral it costs about nothing, so it mixes freely with the host.", "Another form of this crystal is 1 meV per atom lower, so this one may be unstable to a distortion that this supercell can't hold."]}, "run_times": {"this_property": ["Our DFT code, r²SCAN single point, 2 runs (4 atoms): 5 s (72 k-points) and 13 s (360 k-points) on 4 vCPUs.", "Our DFT code, r²SCAN single point with band energies, 5 runs (4 atoms, 245 k-points): from 7 s (bands at 7 k-points) to 17 s (bands at 100 k-points) on 4 vCPUs, summing to 53 s.", "Our DFT code, HSE06 single point with band energies (4 atoms, 108 k-points, bands at 2 k-points): 31 s on 16 vCPUs (Intel Xeon).", "Our DFT code, r²SCAN DFPT Γ-point phonons, permittivity and Born charges with their ground state (4 atoms, 245 k-points, 1,568-point k-mesh for the density and further k-points of its own for the field's response): 66 s on 16 vCPUs (Intel Xeon).", "pydefect, finite-size charge corrections, 12 runs: 2 to 4 s each on 4 vCPUs, summing to 27 s.", "Its runs, timed or not, include those on the perfect crystal, and any on an element, but not those behind its hull of competing phases."]}}